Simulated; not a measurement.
{"film": "amorphous InGaZnO₄ of low density (4.75 g/cm³)", "defect": "one N in place of an O", "series": "N atoms in place of O in amorphous InGaZnO₄ of low density (4.75 g/cm³), from site to site", "method": "Plane-wave PAW DFT in our DFT code, at the one k-point (¼, ¼, ¼) and at the film's own fixed lattice. r²SCAN found the structures, with the middle of a smooth cutoff at 330 eV in the searches and then at 540 eV. HSE06, DD-PBE0 and HISS are single points at those structures, at 510 eV. DD-PBE0 has 1/ε∞ = 0.337 of exact exchange, by the film's calculated ε∞, and HISS is a double range-separated hybrid. An even number of electrons was relaxed without spin, and then tested for a lower magnetic state in r²SCAN, but not in the hybrids. \"HSE06, relaxed\" is no single point, but has each structure converged again in HSE06. At each charge DFT relaxed starting structures about the site. Where a first round of those gave a form of the wanted sort, with an even number of electrons, a learned potential proposed more. The lowest form of that sort was taken, which needn't be the lowest in the cell. Where hops were searched, it then settled, step by step, into any lower minimum that it reaches with its charge kept, either over less than 0.2 eV or, if that minimum is no hop away, by a way no higher than its lowest hop. The film wasn't annealed about it. At −1 it's the ion N³⁻ at the chosen O's site, or within 2.5 Å of it. At 0 that N has one hole, and at +1 it's bonded to a neighbouring O, wherever the two then lie. A lone N with two holes, or one that is bonded to several O, wasn't searched. A single hole counts as trapped if two atoms have at least 0.45 of its spin in r²SCAN, by Hirshfeld's moments. r²SCAN tends to spread a hole, and to distort the film too little about it. It may find none where a hybrid would, and the hybrids' single points may bind one too weakly. That, or a missed form, would make the correlation energy U too low. A formation energy has the Fermi level at the same method's conduction edge, counts N from ½N₂ and O from ½O₂ at rest, and has Kumagai and Oba's correction for a charge's images. A level (q/q′) is the Fermi level at which those charges' lowest forms tie. Unless they say otherwise, levels are counted from the same method's conduction edge in the perfect cell, with its atoms at rest, so a positive one is in the band. The valence edge is that cell's highest filled level, and a level under it means that the holes would rather be in the band. Two charges' forms may lie at different places, and what is calculated from both then includes the energy of that move. The edges are from a 2×2×2 mesh through Γ. Electrons that spread over more than a quarter of the atoms are the band's, and give no value. Atoms' charges and spins, lengths and harmonic wavenumbers are r²SCAN's, the last with all but the defect's own atoms held. A free energy adds the ideal gases, those atoms' modes and an O₂'s spin states, less the chosen O's three modes for each O of the film that those atoms include or replace, and no other change in the film's vibrations or edges. To see whether the glass itself had relaxed, each of r²SCAN's forms was undone and relaxed, which can miss a gain. A form one hop away wasn't, and may include one. It's the end of a hop that was recorded, and others may end lower. In, Ga and Zn count as bonded to O, F or N within 2.65, 2.35 and 2.5 Å, and to Cl within 0.35 more. Two anions are bonded within 2.1 Å, or 2.3 with Cl. A metal's count of O leaves out an added O₂. Its bond to O is broken or made if it passes that length by 0.15 Å on both sides. Coordinates are in Å from the middle of the defect's anions, or from the O that has most of a lone hole, as are a form's distances to the chosen site and to other forms. The film's change leaves out any atom that is added or taken out, with its bonds.", "film's_making": "The film is modelled by 8 cubic, periodic and stoichiometric cells of 168 atoms, with no surface and no hydrogen of their own. A learned potential cooled each from a melt, at 10 K/ps from 1,900 to 700 K, in a swollen box that it then released, which left it less dense, with wider voids. r²SCAN relaxed the cells to zero pressure, though a cube keeps a shear stress of about 1 GPa, and aged them: it put a vacancy (neutral, and +2) or a proton at each O, or a hydride beside each metal atom, relaxed, undid that and relaxed again, and kept any form that was over 0.04 eV lower with no O–O or metal–metal bond. A wider search can still find lower ones. A sputtered or ALD film isn't made so, and its structure may differ.", "known_errors": "At 30 sites of ten such defects in three compositions, r²SCAN's search was repeated with up to twice the starts and other random shakes. Of their 55 forms, 51 kept their energy within 0.05 eV. The other four differed by 0.3 to 0.5 eV (20 to 35% of r²SCAN's mean gap), two each way, so a search can miss a lower form. In cells four times as large, relaxed again in r²SCAN at the lower cutoff and with no new search, 55 formation energies moved by 0.13 eV, and 39 levels by 0.12 (root mean squares; both about 9% of that gap). Those of charged added O, of two holes and of two trapped electrons moved by up to 0.5. At the same structures, 16 r²SCAN levels differed in VASP by 0.04 eV, and 47 formation energies by 0.08 (root mean squares; 3 and 6% of that gap). From each method's conduction edge, 27 two-electron levels of added O, and of N, F or Cl in an O's place, lay on average 0.60 eV higher in r²SCAN than in the RPA with G₀W₀'s edge, and 0.42 higher in HSE06 (20 and 14% of G₀W₀'s gap). DD-PBE0's and HISS's differed from the RPA's by 2 and 4% of it (root mean squares).", "lab_check": "No energy or level of this defect in an amorphous film was compared with a measurement, so those and their trends with composition are unchecked. In crystals, the enthalpies of making Zn₃N₂, GaN and InN from their metals' oxides and N₂, with O₂ given off, were compared with measured ones, at 298 K and with r²SCAN's harmonic modes. HSE06's were 8% too low (0.39 eV for each N; a root mean square), which misses our bar of 0.2 eV, DD-PBE0's 8%, r²SCAN's 6% and HISS's 3%. HSE06's changes between metals were off by 22% of the measured changes, within our bar of 50%. In crystalline ZnO, the (0/−1) level's depth under the conduction edge was compared with a measured optical threshold. HSE06's was 45% too shallow (0.95 eV), which misses our bar of 0.3 eV, r²SCAN's 72%, DD-PBE0's 30% and HISS's 27%, though a threshold can overstate a level's depth. There HSE06 puts most of the neutral form's hole on N, as is observed. The level's change between oxides is unchecked. HSE06's gap of amorphous InGaZnO₄ is 21% under measured ones, and DD-PBE0's and HISS's are 8 to 9% over.", "cell": {"atoms": "In24 Ga24 Zn24 O96", "side_Å": 13.74, "film's_density_g/cm³": 4.75}, "site": "cell 7, site 130 (In2Ga), an O that was chosen at random, apart from its cell's others", "that_O_in_the_perfect_film": {"its_metals_(and_how_many_O_each_has)": "Ga at 1.82 Å (4 O), In at 2.15 Å (5 O), In at 2.16 Å (5 O)", "Bader_charge_e": -1.31, "electron's_potential_energy_over_the_mean_at_O_eV": 0.11, "atoms_within_3.5_Å_of_it_xyz": "O 0.00 0.00 0.00; Ga -0.91 -0.73 1.39; In 0.13 -0.49 -2.09; In 0.90 1.97 -0.10; O 0.73 1.55 -2.13; Zn 1.84 -0.23 2.06; O -2.36 0.46 1.60; O 2.56 1.10 0.85; O 0.13 -0.76 2.95; Ga -1.48 2.07 1.78; O -1.46 -2.45 1.41; O -1.70 -1.53 -2.22; O 0.16 1.95 2.57; O -1.00 3.10 0.30; O 1.06 -2.42 -2.09"}, "cell's_gap_eV": {"r²SCAN": 1.6, "HSE06": 2.69, "DD-PBE0": 4.22, "HISS": 3.55, "HSE06, relaxed": 2.76}, "calculated_static_permittivity_in_the_correction": 8.0, "charges": [{"charge": "+1", "starting_structures": "33, of which 1 shared their charge with a band, or had no bond to hold it", "it_is": "N bonded to an O", "bonds": ["O–N at 1.570 Å"], "its_anions": [{"atom": "O", "its_metals_(and_how_many_O_each_has)": "In at 2.19 Å (4 O), In at 2.20 Å (4 O)", "Bader_charge_e": -0.87}, {"atom": "N", "its_metals_(and_how_many_O_each_has)": "Ga at 1.92 Å (3 O), In at 2.22 Å (4 O), In at 2.28 Å (4 O)", "Bader_charge_e": -0.92}], "from_the_chosen_site_Å": 1.31, "film's_change": {"furthest_move": "O by 1.72 Å", "move_over_0.5_Å": "4 O, 1 Ga and 2 In", "bonds_broken": "1 Ga–O", "bonds_made": "1 Ga–O"}, "atoms_within_3.5_Å_xyz": "O -0.51 0.02 -0.59; N 0.51 -0.02 0.59; In 1.50 -0.36 -1.36; Ga -0.14 -0.74 2.24; In 1.63 1.96 0.81; In -2.24 -1.16 -1.27; O 2.10 1.62 -1.23; O -1.59 0.45 2.62; O 1.70 -2.41 -1.22; O -2.91 -1.23 0.64; O -0.24 3.11 1.28; Ga -0.70 2.04 2.75", "its_own_atoms'_wavenumbers_cm⁻¹": [727, 614, 401, 365, 278, 225], "highest_filled_Kohn–Sham_level,_where_it's_over_the_valence_edge_and_lies_at_the_defect,_from_the_conduction_edge_eV": {"r²SCAN": -1.33, "HSE06": -2.3, "DD-PBE0": -3.79, "HISS": -3.14, "HSE06, relaxed": -2.2}, "formation_energy_eV": {"r²SCAN": 6.2, "HSE06": 6.42, "DD-PBE0": 7.16, "HISS": 7.05, "HSE06, relaxed": 6.44}, "of_which_the_images'_correction_in_r²SCAN_eV": 0.13, "to_add_for_a_free_energy_eV": {"against": "1 bar of N₂ and 0.2 bar of O₂"}}, {"charge": "0", "starting_structures": "7, of which 1 shared their charge with a band, or had no bond to hold it", "its_anions": [{"atom": "N", "its_metals_(and_how_many_O_each_has)": "Ga at 1.88 Å (3 O), In at 2.19 Å (4 O), In at 2.20 Å (4 O)", "Bader_charge_e": -1.14, "spin": 0.81}], "atoms_with_at_least_0.1_of_the_hole's_spin": [{"atom": "N", "its_metals_(and_how_many_O_each_has)": "Ga at 1.88 Å (3 O), In at 2.19 Å (4 O), In at 2.20 Å (4 O)", "Bader_charge_e": -1.14, "spin": 0.81, "is_the_defect's_own_atom": true}], "from_the_chosen_site_Å": 0.05, "film's_change": {"furthest_move": "O by 0.09 Å"}, "atoms_within_3.5_Å_xyz": "N 0.00 0.00 0.00; Ga -0.88 -0.78 1.48; In 0.18 -0.50 -2.12; In 0.95 1.98 -0.12; O 0.80 1.56 -2.16; Zn 1.86 -0.20 2.14; O -2.32 0.45 1.62; O 2.58 1.08 0.88; Ga -1.43 2.05 1.80; O 0.16 -0.76 3.02; O -1.67 -1.53 -2.28; O -1.46 -2.48 1.50; O -0.97 3.11 0.33; O 0.19 1.96 2.63; O 1.10 -2.44 -2.10", "formation_energy_eV": {"r²SCAN": 4.56, "HSE06": 4.57, "DD-PBE0": 4.56, "HISS": 4.61, "HSE06, relaxed": 4.57}}, {"charge": "−1", "starting_structures": "25", "it_is": "a nitride ion", "its_anions": [{"atom": "N", "its_metals_(and_how_many_O_each_has)": "Ga at 1.86 Å (3 O), Zn at 1.92 Å (2 O), In at 2.16 Å (4 O), In at 2.18 Å (4 O)", "Bader_charge_e": -1.56}], "from_the_chosen_site_Å": 0.23, "film's_change": {"furthest_move": "Zn by 1.32 Å", "move_over_0.5_Å": "1 Zn and 1 O", "bonds_broken": "2 Zn–O"}, "atoms_within_3.5_Å_xyz": "N 0.00 0.00 0.00; Ga -1.09 -0.69 1.35; Zn 1.72 -0.46 0.73; In -0.11 -0.40 -2.12; In 0.67 2.07 -0.19; O 0.34 1.70 -2.22; O 2.58 1.21 0.35; O -2.58 0.52 1.50; O -0.05 1.95 2.50; Ga -1.69 2.11 1.72; O -1.68 -2.42 1.28; O -0.41 -0.89 3.08; O 0.86 -2.35 -2.14; O -1.94 -1.45 -2.32; O -1.26 3.21 0.27", "its_own_atoms'_wavenumbers_cm⁻¹": [715, 572, 453], "highest_filled_Kohn–Sham_level,_where_it's_over_the_valence_edge_and_lies_at_the_defect,_from_the_conduction_edge_eV": {"HSE06": -2.07, "DD-PBE0": -3.52, "HISS": -2.82, "HSE06, relaxed": -2.14}, "formation_energy_eV": {"r²SCAN": 4.03, "HSE06": 3.78, "DD-PBE0": 3.27, "HISS": 3.71, "HSE06, relaxed": 3.74}, "of_which_the_images'_correction_in_r²SCAN_eV": 0.13, "to_add_for_a_free_energy_eV": {"against": "1 bar of N₂ and 0.2 bar of O₂"}}], "between_the_charges'_forms_in_r²SCAN_Å": {"+1 and 0": 1.3, "+1 and −1": 1.5, "0 and −1": 0.3}, "levels_from_the_conduction_edge_eV": {"(+1/−1)": {"r²SCAN": -1.09, "HSE06": -1.32, "DD-PBE0": -1.94, "HISS": -1.67, "HSE06, relaxed": -1.35}, "(+1/0)": {"r²SCAN": -1.64, "HSE06": -1.84, "DD-PBE0": -2.6, "HISS": -2.44, "HSE06, relaxed": -1.87}, "(0/−1)": {"r²SCAN": -0.53, "HSE06": -0.79, "DD-PBE0": -1.28, "HISS": -0.9, "HSE06, relaxed": -0.83}}, "those_levels_over_the_valence_edge_eV": {"(+1/−1)": {"r²SCAN": 0.51, "HSE06": 1.37, "DD-PBE0": 2.28, "HISS": 1.88, "HSE06, relaxed": 1.41}, "(+1/0)": {"r²SCAN": -0.04, "HSE06": 0.85, "DD-PBE0": 1.62, "HISS": 1.11, "HSE06, relaxed": 0.89}, "(0/−1)": {"r²SCAN": 1.07, "HSE06": 1.9, "DD-PBE0": 2.94, "HISS": 2.65, "HSE06, relaxed": 1.93}}, "correlation_energy_U,_the_second_electron's_level_less_the_first's_eV": {"r²SCAN": 1.11, "HSE06": 1.05, "DD-PBE0": 1.32, "HISS": 1.53, "HSE06, relaxed": 1.04}, "stablest_of_these_charges_at_the_conduction_edge,_before_any_hop": {"r²SCAN": "−1", "HSE06": "−1", "DD-PBE0": "−1", "HISS": "−1", "HSE06, relaxed": "−1"}, "those_methods_agree_on_it": true, "formation_energy_of_this_site's_bare_vacancy,_before_any_settling_elsewhere,_by_charge_eV": {"+2": {"r²SCAN": 4.02, "HSE06": 4.21, "DD-PBE0": 5.63, "HISS": 5.27, "HSE06, relaxed": 4.25}, "0": {"r²SCAN": 3.81, "HSE06": 3.67, "DD-PBE0": 3.8, "HISS": 4.05, "HSE06, relaxed": 3.67}}, "energy_of_filling_it_from_½N₂,_with_electrons_at_the_conduction_edge_eV": {"from charge 0 to −1": {"r²SCAN": 0.21, "HSE06": 0.11, "DD-PBE0": -0.53, "HISS": -0.34, "HSE06, relaxed": 0.07}, "from charge +2 to −1": {"r²SCAN": 0.0, "HSE06": -0.43, "DD-PBE0": -2.35, "HISS": -1.56, "HSE06, relaxed": -0.51}}, "notes": ["In r²SCAN the level (+1/0) is under the valence edge, so that charge's holes would rather be in the band."], "note_on_the_runs": "A run of rough relaxations has up to four, with the time of all and the steps of the longest.", "run_times": ["rough r²SCAN relaxations of a search, in our DFT code, 32 runs (168 atoms): 123 to 2,160 s each on 4 vCPUs (AMD EPYC, Intel Xeon).", "relaxations with a learned potential, and not DFT, 2 runs (168 atoms): 7 s each on one shared H100.", "r²SCAN relaxation and single point, in our DFT code, 3 runs (168 atoms): 359 to 620 s each on 8 vCPUs (Intel Xeon).", "single points in HSE06, DD-PBE0, HISS, with the search for lower states, in our DFT code, 3 runs (168 atoms): 54 to 127 s each on one H100.", "HSE06 relaxation and single point, in our DFT code, 3 runs (168 atoms): 27 to 57 s each on one H100.", "r²SCAN force constants by finite differences, in our DFT code, 3 runs (168 atoms): 261 to 953 s each on 8 vCPUs (AMD EPYC, Intel Xeon).", "the molecule N₂ in each method, with its modes, in our DFT code (2 atoms): 230 s on 8 vCPUs (AMD EPYC).", "the molecule O₂ in each method, in our DFT code (2 atoms): 75 s on one H200.", "rough r²SCAN relaxations of a search, in our DFT code (168 atoms): 10 s on one H200.", "r²SCAN relaxation and single point, in our DFT code (168 atoms): 15 s on one H100.", "single points in HSE06, DD-PBE0, HISS, with the search for lower states, in our DFT code (168 atoms): 43 s on one H200.", "HSE06 relaxation and single point, in our DFT code (168 atoms): 26 s on one H200.", "single points in r²SCAN, HSE06, DD-PBE0, HISS, with the search for lower states, in our DFT code (168 atoms): 132 s on one H200.", "single points in HSE06, with the search for lower states, in our DFT code (168 atoms): 40 s on one H200."]}